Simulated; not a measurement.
{"formula": "SrCaV2O6", "space_group": "Pmc2_1", "property": "relaxed structure and formation energy", "method": {"name": "r²SCAN+U (U = 1 eV on V)", "program": "dft", "known_error": "On oxides and halides with a U in our tests, it missed measured formation enthalpies by 0.03 eV per atom and volumes by 1% on average. Its competing phases and elements may have used any of our builds. Put on one zero, their energies agreed within 0.13 meV per atom in nine of ten, but about one magnetic run in fifty ended in another state."}, "notes": ["A learned potential took the relaxation's first steps, and DFT finished it. No distortion of lower symmetry was looked for, except any that an order of spins or orbitals brings, so the crystal may be unstable against one.", "The hull is built from a list of measured and predicted phases of these elements, in the same method. Most of those were relaxed by a learned potential and then loosely by DFT, which in a few left the potential's cell as it was.", "The energies of the metals with a U, and of O₂, F₂ and Cl₂, each have a shift that is fitted to measured formation enthalpies.", "A label such as O1 counts that element's sites, in the structure's order.", "The formation energy is relative to fcc Sr (ferromagnetic in r²SCAN, unlike the real metal; the moments lower that metal by about 8 meV per Sr atom), fcc Ca, V's fitted energy and O₂'s fitted energy.", "Our list of phases has no other structure of this formula, so none was compared.", "In our tests on six oxides and oxyhalides of Ti or V with one d electron, the gap in r²SCAN with a U was 0.1 to 0.7 eV too narrow in three, but about 0.8 too wide in the three whose measured gaps are only 0.1 to 0.2 eV.", "r²SCAN+U can choose the wrong magnetic order, or give one to a crystal that really has none.", "A U can give moments to a compound with one d electron that really has none, as it does the metal SrVO₃, and VO₂, whose ions really pair."], "caution": "Some of these results are doubtful; see the notes after them.", "structure": {"cell": {"a": 7.793, "b": 5.37, "c": 5.335}, "sites": [["Sr", "2a", 0, 0.2481, 0], ["Ca", "2b", 0.5, 0.2476, 0.034], ["V", "4c", 0.2547, 0.2485, 0.5128], ["O", "2a", 0, 0.2844, 0.5135], ["O", "2b", 0.5, 0.1979, 0.5042], ["O", "4c", 0.2359, 0.0359, 0.2421], ["O", "4c", 0.2786, 0.4639, 0.7803]], "relaxed_in": "r²SCAN+U (U = 1 eV on V)", "before_relaxation": {"source": "a calculated one from the Alexandria database", "space_group": "Pmc2_1", "cell": {"a": 7.89, "b": 5.458, "c": 5.426}, "sites": [["Sr", "2a", 0, 0.2469, 0], ["Ca", "2b", 0.5, 0.2497, 0.0441], ["V", "4c", 0.2548, 0.2486, 0.5172], ["O", "2a", 0, 0.2955, 0.5187], ["O", "2b", 0.5, 0.1833, 0.5078], ["O", "4c", 0.2293, 0.0367, 0.2452], ["O", "4c", 0.2857, 0.463, 0.7871]]}}, "values": {"formation_energy_eV_per_atom": -2.933, "energy_above_hull_meV_per_atom": 30, "band_gap_eV": 0.23, "gap_is_direct": false, "least_direct_gap_eV": 0.36, "density_g_per_cm3": 4.84, "volume_Å3_per_atom": 11.16, "magnetic_order": "antiferromagnetic", "kind_of_order_is_decided_in_this_method": true, "net_moment_μB_per_formula_unit": 0.0, "dimensions_of_bonding": 3, "is_polar": true, "nearest_neighbours_Å": {"V–O": 1.85, "Ca–O": 2.4, "Sr–O": 2.51}, "neighbours": {"Sr": "12 O at 2.51 to 3.06 Å [SrO₁₂ cuboctahedron]", "Ca": "12 O at 2.40 to 3.00 Å [distorted CaO₁₂ cuboctahedron]", "V": "6 O at 1.85 to 1.99 Å [VO₆ octahedron]", "O1": "2 V at 1.99 Å (169° apart) and 4 Sr at 2.51 to 2.86 Å", "O2": "2 V at 1.93 Å (164° apart) and 4 Ca (2 at 2.40 to 2.52 and 2 at 2.84 to 2.98 Å)", "O3": "2 V at 1.85 and 1.96 Å (164° apart), 2 Sr at 2.52 and 2.76 Å and 2 Ca at 2.60 and 3.00 Å", "O4": "2 V at 1.85 and 1.99 Å (163° apart), 2 Ca at 2.48 and 2.67 Å and 2 Sr at 2.73 and 3.06 Å"}, "shortest_distances_of_other_pairs_Å": {"Ca–V": 3.19, "Sr–V": 3.27, "Ca–Ca": 3.77, "Sr–Sr": 3.77, "V–V": 3.77, "Sr–Ca": 3.9}, "lowest_mixture_of_other_formulas": [{"formula": "Sr3V2O8", "space_group": "R-3m", "share_of_atoms": 0.433, "formation_energy_eV_per_atom": -3.057, "structure_is_from": "the Materials Project"}, {"formula": "CaVO3", "space_group": "P2_1/c", "share_of_atoms": 0.333, "formation_energy_eV_per_atom": -2.946, "structure_is_from": "the Materials Project"}, {"formula": "CaV2O4", "space_group": "P2_1/c", "share_of_atoms": 0.233, "formation_energy_eV_per_atom": -2.81, "structure_is_from": "the Materials Project"}], "energy_above_that_mixture_meV_per_atom": 30}, "notes_on_the_results": {"notes": ["Through its 12 O, Sr shares faces with 4 Sr, 2 Ca and 8 V, and corners with 4 Sr and 8 Ca. Through its 12 O, Ca shares faces with 2 Sr, 4 Ca and 8 V, and corners with 8 Sr and 4 Ca. Through its 6 O, V shares faces with 4 Sr and 4 Ca, and corners with 6 V (V–O–V 163 to 169°).", "Occupations of the d shells' natural orbitals, out of 1 for each spin, with U = 1 eV on V: V, majority 0.94, 0.35, 0.30, 0.28, 0.24 and minority 0.31, 0.28, 0.20, 0.19, 0.15.", "The electrons with a U may settle in several states, and this is the lowest that a search found in this cell.", "The band gap is indirect, from the zone-boundary point k = (0, 0.5, 0) to Γ. The least direct gap lies at the zone-boundary point k = (0.5, 0, 0). Here k is in the reciprocal axes of the conventional cell."]}, "run_times": {"relaxation_and_ground_state": ["The learned potential PET-OMat, first guess at the structure, which DFT may not use (20 atoms): 27 s on 4 vCPUs (AMD EPYC).", "r²SCAN+U single point, 5 runs (20 atoms): from 19 s (24 k-points, spin-polarised, light settings) to 42 s (36 k-points, spin-polarised) on 4 vCPUs (AMD EPYC), summing to 2.4 min.", "r²SCAN+U single point, 31 runs (spin-polarised): from 18 s (20 atoms, 108 k-points, light settings) to 72 s (40 atoms, 96 k-points) on 16 vCPUs (AMD EPYC), summing to 18 min.", "r²SCAN+U search for the lowest filling of the orbitals, 2 runs (20 atoms, 18 k-points, spin-polarised, light settings): 20 s to 7.4 min each on 4 vCPUs (AMD EPYC).", "r²SCAN+U relaxation, 3 runs (spin-polarised, 8 steps): from 52 s (20 atoms, 90 k-points) to 1.9 min (40 atoms, 48 k-points) on 16 vCPUs (AMD EPYC), summing to 3.8 min.", "r²SCAN+U single point with band energies, 3 runs (20 atoms, 192 k-points, spin-polarised): from 31 s (bands at 20 k-points) to 2.3 min (bands at 180 k-points) on 16 vCPUs (AMD EPYC), summing to 3.5 min.", "Together these used 7.4 vCPU-hours."]}}